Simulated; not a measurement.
{"formula": "Mg2Mo3O8", "space_group": "P6_3mc", "property": "point defect", "of": {"defect": "Li on Mg's site", "site": ["Mg", "2b", "1/3", "2/3", 0]}, "method": {"name": "DD-RSH-CAM supercell at one k-point, with the atoms held where r²SCAN left them after a search in PBEsol, and corrected for its size", "program": "VASP 6.6.1, with our DFT code for the band gap and the permittivities, and pydefect 0.10.1 for the correction", "known_error": "Four deep acceptors' levels were 0.4 to 1.2 eV deeper than measured."}, "notes": ["Each charge's spin was chosen at a k-point that splits degenerate levels, and in PBEsol unless another came close there, so a higher one may be the true one. This Li has no valence electron left to give once the defect's charge is −1, so at +3 the further holes are on the host's atoms. Only the nearest neighbours are listed, so longer bonds may be left out.", "The remaining notes are on the crystal's structure and ground state.", "A real form can lie above another if it is made at high pressure or temperature. DFT can also misrank two forms, as r²SCAN puts rutile above anatase, and hcp Co above bcc."], "caution": "Some of these results are doubtful; see the notes after them.", "structure": {"cell": {"a": 5.752, "c": 10.338}, "sites": [["Mg", "2b", "1/3", "2/3", 0], ["Mg", "2b", "1/3", "2/3", 0.3947], ["Mo", "6c", 0.1826, 0.8174, 0.6799], ["O", "2a", 0, 0, 0.0836], ["O", "2b", "1/3", "2/3", 0.8172], ["O", "6c", 0.1688, 0.8312, 0.2729], ["O", "6c", 0.4836, 0.5164, 0.5492]], "relaxed_in": "r²SCAN", "starting_structure": "a calculated one from the Materials Project"}, "values": {"host_band_gap_eV": 2.29, "stable_charges": null, "transition_levels": [{"charges": "+3/+1", "above_valence_band_eV": null, "below_conduction_band_eV": null}, {"charges": "+1/-1", "above_valence_band_eV": null, "below_conduction_band_eV": null}]}, "ground_state": {"method": "r²SCAN", "program": "our DFT code", "energy_above_hull_meV_per_atom": 59, "magnetic_order": "none"}, "notes_on_the_results": {"notes": ["Charges from +3 to −1 were calculated, in a supercell of 78 atoms whose images lie 10.0 Å apart. There, at one mean-value k-point, away from Γ, VASP relaxed 16 defect structures with PBEsol, and then, with r²SCAN, the best at each charge that the defect held. A relaxation stops, often at its first step in the second functional, once it is predicted to gain under 4 meV more in the first or 8 meV in the second, and that gain is counted. One that runs out of steps may have up to 50 meV left. The size correction (after Kumagai and Oba) uses a static permittivity of 7 to 21 by axis. Of two sites it is on the one that is lowest at a charge of −1, by 0.51 eV in PBEsol. Its other charges were started only there, and on another site its levels may differ.", "VASP then ran DD-RSH-CAM on five of the defect's structures and on the perfect cell, with the atoms held. Those are the states that were stable in r²SCAN or might become so, and the hybrid hasn't tested any other charge. The valence-band top is the perfect cell's highest level, moved by r²SCAN's step from its k-point to the true top, and the gap of 2.3 eV is DD-RSH-CAM's by our DFT code. DD-RSH-CAM's share of exact exchange falls from 100% at short range to 14% at long range, which is the inverse of the crystal's electronic permittivity, and is half way between at 0.4 Å. Where a band edge is made of d levels whose shell isn't full, DD-RSH-CAM's gap can be far too wide: by 1 to 3 eV in the monoxides from MnO to NiO (Liu et al., 2020, J. Phys.: Condens. Matter 32, 015502). In our tests it is 0.7 eV too wide in TiO₂, whose shell is empty, and in LiCoO₂, whose cobalt has no moment, it is 6.5 eV where HSE06 gives 4.2.", "The study in r²SCAN has these doubts. At a charge of +3, but for the move of the valence-band top to HSE06's, holes are bound hardly more deeply than in the perfect crystal, if at all, and may lie on the host. So that charge isn't counted. At a charge of +1, but for the move of the valence-band top to HSE06's, holes are bound hardly more deeply than in the perfect crystal, if at all, and may lie on the host. So that charge isn't counted. The charge 0 misses being stable by 0.12 eV. But its hole is taken to move with the valence-band top from r²SCAN to HSE06, which adds 0.53 eV, while those at +1 aren't, in much the same structure. So it may be stable, and its energy and levels aren't settled. Whether a charge more positive than 0 is stable isn't known, since that turns on an energy that this method can't give. The hybrid ran only on its structures, so a level beside a charge of +3 and +1 isn't settled here either.", "As the Fermi level rises through the gap, the defect's charge seems to go from +3 to +1, then −1. (+3/+1) isn't settled, and came out 0.77 eV above the valence-band top and 1.52 eV below the conduction-band bottom. It takes more than one electron at once, but there the charge +2 lies 0.08 eV higher, so near that a negative U isn't shown. (+1/−1) isn't settled, and came out 1.03 eV above the valence-band top and 1.26 eV below the conduction-band bottom. It takes more than one electron at once, but there the charge 0 lies 0.08 eV higher, so near that a negative U isn't shown.", "Counting from the valence-band top, the study from r²SCAN's energies, in HSE06's gap of 1.9 eV, has (+3/+1) at 0.62 eV; (+1/−1) at 0.76 eV. That puts (+3/+1) 1.28 eV and (+1/−1) 1.15 eV below HSE06's conduction-band bottom. Not all of that study's levels are settled.", "At a charge of −1, it has 4 O at 1.84 to 1.88 Å, where Mg had 4 O at 1.89 Å. At a charge of +1, with two unpaired electrons and 85% of the atoms' spin on six Mo, it has 4 O at 1.84 to 1.88 Å, where Mg had 4 O at 1.89 Å. At a charge of +3, it has 4 O at 1.87 Å, where Mg had 4 O at 1.89 Å.", "At a charge of 0, DD-RSH-CAM leaves a force of 1.3 eV/Å, net of any in the perfect cell, on an atom of a localised state that misses being stable by 0.08 eV, so that state might gain up to some tenths of an eV by relaxing.", "The remaining notes are on the crystal's structure and ground state.", "The crystal lies 59 meV per atom above another structure of this formula, one from our own calculations in space group P6_3mc too but with its atoms arranged differently.", "At its size, the gap in r²SCAN is typically 20 to 40% too narrow, by our tests, and can be under half the real one."]}, "run_times": {"this_property": ["Our DFT code, r²SCAN DFPT permittivity and Born charges with their ground state (26 atoms, 108 k-points, further k-points of its own for the field's response): 36 s on 16 vCPUs (AMD EPYC).", "Our DFT code, RPA@r²SCAN dielectric matrix at one q-point with its ground state (26 atoms, 4 k-points, 1,236 empty bands, 150 eV screening cutoff): 38 s on 16 vCPUs (AMD EPYC).", "Our DFT code, DD-RSH-CAM single point (26 atoms, 75 k-points): 1.7 min on 16 vCPUs (AMD EPYC).", "Our DFT code, DD-RSH-CAM's screened stand-in single point with band energies (26 atoms, 75 k-points, bands at 2 k-points): 2.3 min on 16 vCPUs (AMD EPYC).", "Our DFT code, r²SCAN single point (26 atoms, 48 k-points): 7 s on 4 vCPUs (AMD EPYC).", "Our DFT code, HSE06 single point with band energies (26 atoms, 75 k-points, bands at 2 k-points): 2.0 min on 16 vCPUs (AMD EPYC).", "Our DFT code, r²SCAN single point with band energies (26 atoms, 75 k-points, bands at 4 k-points): 11 s on 4 vCPUs (AMD EPYC).", "Our DFT code, r²SCAN DFPT Γ-point phonons, permittivity and Born charges with their ground state (26 atoms, 108 k-points, further k-points of its own for the field's response): 1.9 min on 16 vCPUs (AMD EPYC).", "pydefect, finite-size charge corrections, 28 runs: 2 to 5 s each on 4 vCPUs (AMD EPYC), summing to 76 s.", "Its runs, timed or not, include those on the perfect crystal, and the semilocal search for the defect's structures."]}}